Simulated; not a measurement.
{"material": "Pb(001) on TiO₂-ended SrTiO₃(001) (cubic perovskite structure)", "family": "metal films on oxides and halides", "design": {"metal": "Pb(001)", "substrate": "SrTiO3(001):TiO2"}, "interface": "Pb(001) on TiO₂-ended SrTiO₃(001) (cubic perovskite structure)", "metal_structure": "fcc", "model": "A clean film on a clean face, at 0 K. It is strained to a common cell with at least six of its atoms to a layer, and never to a smaller one or a multiple of that, even where the two lattices match, so it usually meets the face at many different sites. The work of adhesion is the work to part them, or twice the metal's surface energy if that is less. The contact angle follows from it by the Young–Dupré equation.", "method": "r²SCAN+rVV10 with PAW at 450 eV, in the DFT code. The learned potential PET-MAD searched for the face's reconstruction and the film's placing, and DFT relaxed the lowest that it found, with the ceramic's lower half held and the film's outer layers rigid. There is no dipole correction. Each material's crystal and surface energy, and an insulator's band edges, were calculated once beforehand, and aren't among this design's timed runs.", "check_against_measurements": {"summary": "The work of adhesion was compared with published wetting, mostly read at second hand (Harding 1970, Ogino 1973, Li 1992, Gladkikh 2015, and others). Nearly all is of liquid drops, whose works were divided by 0.78, the median ratio of the liquids' measured tensions to the calculated surface energies. On 46 pairs, changes were 0.73 J/m² off, against 0.84 for predicting none, but changes of substrate alone were no better than predicting none, and Fe, Co and Ni on silica came out about 1 J/m² too low. So the least change is supported only for a change of metal. A single contact angle, fitted to all pairs, does better, at 0.60. Pairs that reacted in the laboratory were left out, though some are allowed here, such as Ti on MgO. The angle was not scored, and the height and the barrier are unchecked. Three pairs that were found later, on Y₂O₃ and BaTiO₃, were missed by 0.4 to 0.6 J/m², and leave those figures nearly as they are. Only 16 of the listed crystals were compared, so the rest are unchecked, as are films of Sb, Bi and compounds.", "properties": {"work of adhesion": {"bar": "missed, with an error in a change of 0.73 J/m² where at most 0.45 was allowed, and 73% of signs right where 80% were needed", "least_change_taken_as_resolved": "0.8 J/m²"}}, "failed": {"a work of adhesion's change between two substrates": "an error in a change of 0.68 J/m², against a bar of 0.45 and 0.60 for predicting no change"}}, "known_limit": "The work to part is the strained film's, while the metal's surface energy is the unstrained one. The contact angle, the cap on the work of adhesion and any interface energy therefore mix the two, and may be biased where the strain changes the film's area by over 5%, as it does in this cell. The size of that bias wasn't calculated.", "warnings": ["A barrier below about 1 eV may be no barrier at all, since r²SCAN's Fermi level stops near its own conduction edge, which lies up to 0.8 eV below HSE06's.", "There is no Hubbard U, and no spin unless the metal is a magnet, so electrons that pass to the oxide's cations are poorly described."], "work_of_adhesion_J_per_m2": 0.49, "work_to_part_J_per_m2": 0.49, "work_to_part_before_sides_relax_J_per_m2": 0.62, "work_to_part_by_PET_MAD_J_per_m2": 0.25, "contact_angle_degrees": 87, "metal_surface_energy_J_per_m2": 0.47, "ceramic_surface_energy_mean_of_both_faces_J_per_m2": 1.43, "first_layer_above_highest_ceramic_atom_angstrom": 2.68, "first_layer_to_nearest_ceramic_atom": {"Pb–Sr": {"least_angstrom": 4.38, "mean_angstrom": 4.95}, "Pb–O": {"least_angstrom": 2.63, "mean_angstrom": 3.04}, "Pb–Ti": {"least_angstrom": 3.15, "mean_angstrom": 3.37}}, "in_the_top_angstrom_of_a_cell_of_the_bare_face": "2 O and 1 Ti", "area_angstrom2": 121.5, "film_principal_strains": [0.0489, 0.0489], "angle_as_laid_between_film_shortest_in_plane_bond_and_face_shortest_repeat_degrees": 45.0, "k_mesh": [3, 3, 1], "electron_barrier_with_HSE06_edges_eV": 0.32, "ceramic_HSE06_gap_on_its_mesh_eV": 3.36, "barrier_range_over_the_middle_atoms_eV": 0.27, "barrier_definition": "The bulk's HSE06 conduction edge, lined up on the electrostatic potential at the slab's middle atoms, less the slab's r²SCAN+rVV10 Fermi level. The range is the span of those atoms' line-ups. That span is between single sites of a thin, relaxed slab, and isn't the mean's error. In 173 test designs the innermost atoms alone moved the mean by at most about 0.25 eV.", "bulk_HSE06_and_r2SCAN_edges_seconds_on_16_CPUs": 19, "structure_relaxed_by_PET_MAD": {"cell_angstrom": [[7.794, 7.794, 0.0], [-7.794, 7.794, 0.0], [0.0, 0.0, 30.854]], "elements": ["Sr", "Sr", "Sr", "Sr", "Sr", "Sr", "Sr", "Sr", "O", "O", "O", "O", "O", "O", "O", "O", "Ti", "Ti", "Ti", "Ti", "Ti", "Ti", "Ti", "Ti", "O", "O", "O", "O", "O", "O", "O", "O", "O", "O", "O", "O", "O", "O", "O", "O", "Sr", "Sr", "Sr", "Sr", "Sr", "Sr", "Sr", "Sr", "O", "O", "O", "O", "O", "O", "O", "O", "Ti", "Ti", "Ti", "Ti", "Ti", "Ti", "Ti", "Ti", "O", "O", "O", "O", "O", "O", "O", "O", "O", "O", "O", "O", "O", "O", "O", "O", "Sr", "Sr", "Sr", "Sr", "Sr", "Sr", "Sr", "Sr", "O", "O", "O", "O", "O", "O", "O", "O", "Ti", "Ti", "Ti", "Ti", "Ti", "Ti", "Ti", "Ti", "O", "O", "O", "O", "O", "O", "O", "O", "O", "O", "O", "O", "O", "O", "O", "O", "Pb", "Pb", "Pb", "Pb", "Pb", "Pb", "Pb", "Pb", "Pb", "Pb", "Pb", "Pb", "Pb", "Pb", "Pb", "Pb", "Pb", "Pb", "Pb", "Pb", "Pb", "Pb", "Pb", "Pb", "Pb", "Pb", "Pb", "Pb", "Pb", "Pb", "Pb", "Pb", "Pb", "Pb", "Pb", "Pb"], "positions_angstrom": [[-3.896, 3.898, 5.688], [-3.896, 7.795, 5.688], [-7.793, 7.795, 5.688], [0.001, 3.898, 5.688], [0.001, 7.795, 5.688], [0.001, 11.692, 5.688], [-3.896, 11.692, 5.688], [3.898, 7.795, 5.688], [-1.949, 5.846, 5.5], [-1.949, 9.743, 5.5], [1.948, 1.948, 5.5], [1.948, 5.846, 5.5], [1.948, 9.743, 5.5], [1.948, 13.64, 5.5], [5.845, 5.846, 5.5], [5.845, 9.743, 5.5], [-1.947, 5.846, 7.4], [-1.947, 9.743, 7.4], [-5.844, 9.743, 7.4], [1.95, 5.846, 7.4], [1.95, 9.743, 7.4], [-5.844, 5.846, 7.4], [-1.947, 13.64, 7.4], [-1.947, 1.949, 7.4], [-3.897, 5.846, 7.446], [-3.897, 9.743, 7.446], [0.0, 1.949, 7.446], [0.0, 5.846, 7.446], [0.0, 9.743, 7.446], [0.0, 13.64, 7.446], [3.897, 5.846, 7.446], [3.897, 9.743, 7.446], [-1.947, 3.897, 7.447], [-1.947, 7.794, 7.447], [-5.844, 7.794, 7.447], [1.95, 3.897, 7.447], [1.95, 7.794, 7.447], [1.95, 11.691, 7.447], [-1.947, 11.691, 7.447], [5.847, 7.794, 7.447], [-3.897, 3.897, 9.417], [-3.897, 7.794, 9.417], [0.0, 0.0, 9.417], [0.0, 3.897, 9.417], [-0.0, 7.794, 9.417], [0.0, 11.691, 9.417], [3.897, 3.897, 9.417], [3.897, 7.794, 9.417], [-1.949, 5.846, 9.417], [-1.949, 9.743, 9.417], [1.948, 1.948, 9.417], [1.948, 5.846, 9.417], [1.948, 9.743, 9.417], [-5.846, 5.846, 9.417], [5.846, 5.846, 9.417], [-1.949, 1.948, 9.417], [-1.943, 5.838, 11.32], [-1.943, 9.729, 11.326], [1.946, 1.93, 11.31], [1.946, 5.837, 11.318], [1.947, 9.729, 11.321], [-5.849, 5.84, 11.314], [5.853, 5.839, 11.311], [-1.941, 1.931, 11.306], [-3.897, 5.85, 11.406], [-3.902, 9.751, 11.402], [-0.0, 1.96, 11.35], [0.001, 5.847, 11.354], [0.002, 9.752, 11.363], [0.001, 13.646, 11.354], [3.899, 5.85, 11.41], [3.903, 9.751, 11.408], [-1.948, 3.9, 11.411], [-1.949, 7.8, 11.362], [-5.843, 7.8, 11.354], [1.953, 3.902, 11.41], [1.956, 7.8, 11.357], [1.954, 11.699, 11.404], [-1.948, 11.702, 11.402], [5.844, 7.8, 11.35], [3.91, 11.673, 13.358], [-3.863, 7.776, 13.375], [0.02, 15.564, 13.402], [0.016, 3.878, 13.363], [0.016, 7.778, 13.378], [0.017, 11.657, 13.379], [-3.87, 11.661, 13.358], [3.907, 7.774, 13.364], [-1.9, 5.904, 13.342], [-1.926, 9.725, 13.338], [1.866, 1.896, 13.342], [1.88, 5.916, 13.343], [1.903, 9.711, 13.342], [1.879, 13.713, 13.34], [5.901, 5.928, 13.342], [5.914, 9.678, 13.345], [-1.896, 5.79, 15.185], [-1.886, 9.677, 15.196], [-5.774, 9.716, 15.162], [1.996, 5.787, 15.176], [1.994, 9.684, 15.187], [2.016, 13.57, 15.163], [-1.932, 13.564, 15.164], [5.856, 9.719, 15.163], [-3.924, 5.88, 15.224], [-3.938, 9.787, 15.223], [-0.041, 2.015, 15.431], [-0.031, 5.906, 15.391], [-0.028, 9.783, 15.333], [-0.037, 13.659, 15.405], [3.869, 5.881, 15.215], [3.881, 9.786, 15.217], [-1.976, 3.926, 15.213], [-1.976, 7.836, 15.342], [-5.86, 7.839, 15.406], [1.918, 3.931, 15.215], [1.91, 7.839, 15.376], [1.929, 11.733, 15.233], [-1.988, 11.737, 15.23], [5.79, 7.843, 15.427], [0.105, 23.237, 17.732], [2.654, 20.733, 18.303], [-2.462, 25.837, 18.303], [-2.516, 20.765, 18.308], [0.062, 18.107, 17.944], [-5.153, 23.303, 17.952], [2.603, 25.865, 18.308], [5.267, 23.308, 17.962], [0.066, 28.532, 17.929], [0.072, 25.799, 20.399], [2.587, 23.289, 20.395], [5.288, 20.664, 20.323], [-2.44, 23.296, 20.401], [0.073, 20.78, 20.387], [2.7, 18.088, 20.316], [-5.134, 20.694, 20.339], [-2.551, 18.12, 20.298], [0.076, 15.497, 20.203], [0.076, 23.293, 22.877], [2.674, 20.695, 22.877], [-2.522, 25.891, 22.877], [-2.522, 20.695, 22.877], [0.076, 18.097, 22.877], [-5.12, 23.293, 22.877], [2.674, 25.891, 22.877], [5.272, 23.293, 22.877], [0.076, 28.489, 22.877], [0.076, 25.891, 25.354], [2.674, 23.293, 25.354], [5.272, 20.695, 25.354], [-2.522, 23.293, 25.354], [0.076, 20.695, 25.354], [2.674, 18.097, 25.354], [-5.12, 20.695, 25.354], [-2.522, 18.097, 25.354], [0.076, 15.499, 25.354]]}, "structure_relaxed_by_DFT": {"cell_angstrom": [[7.794, 7.794, 0.0], [-7.794, 7.794, 0.0], [0.0, 0.0, 30.854]], "elements": ["Sr", "Sr", "Sr", "Sr", "Sr", "Sr", "Sr", "Sr", "O", "O", "O", "O", "O", "O", "O", "O", "Ti", "Ti", "Ti", "Ti", "Ti", "Ti", "Ti", "Ti", "O", "O", "O", "O", "O", "O", "O", "O", "O", "O", "O", "O", "O", "O", "O", "O", "Sr", "Sr", "Sr", "Sr", "Sr", "Sr", "Sr", "Sr", "O", "O", "O", "O", "O", "O", "O", "O", "Ti", "Ti", "Ti", "Ti", "Ti", "Ti", "Ti", "Ti", "O", "O", "O", "O", "O", "O", "O", "O", "O", "O", "O", "O", "O", "O", "O", "O", "Sr", "Sr", "Sr", "Sr", "Sr", "Sr", "Sr", "Sr", "O", "O", "O", "O", "O", "O", "O", "O", "Ti", "Ti", "Ti", "Ti", "Ti", "Ti", "Ti", "Ti", "O", "O", "O", "O", "O", "O", "O", "O", "O", "O", "O", "O", "O", "O", "O", "O", "Pb", "Pb", "Pb", "Pb", "Pb", "Pb", "Pb", "Pb", "Pb", "Pb", "Pb", "Pb", "Pb", "Pb", "Pb", "Pb", "Pb", "Pb", "Pb", "Pb", "Pb", "Pb", "Pb", "Pb", "Pb", "Pb", "Pb", "Pb", "Pb", "Pb", "Pb", "Pb", "Pb", "Pb", "Pb", "Pb"], "positions_angstrom": [[-3.896, 3.898, 5.688], [-3.896, 7.795, 5.688], [-7.793, 7.795, 5.688], [0.001, 3.898, 5.688], [0.001, 7.795, 5.688], [0.001, 11.692, 5.688], [-3.896, 11.692, 5.688], [3.898, 7.795, 5.688], [-1.949, 5.846, 5.5], [-1.949, 9.743, 5.5], [1.948, 1.948, 5.5], [1.948, 5.846, 5.5], [1.948, 9.743, 5.5], [1.948, 13.64, 5.5], [5.845, 5.846, 5.5], [5.845, 9.743, 5.5], [-1.947, 5.846, 7.4], [-1.947, 9.743, 7.4], [-5.844, 9.743, 7.4], [1.95, 5.846, 7.4], [1.95, 9.743, 7.4], [-5.844, 5.846, 7.4], [-1.947, 13.64, 7.4], [-1.947, 1.949, 7.4], [-3.897, 5.846, 7.446], [-3.897, 9.743, 7.446], [0.0, 1.949, 7.446], [0.0, 5.846, 7.446], [0.0, 9.743, 7.446], [0.0, 13.64, 7.446], [3.897, 5.846, 7.446], [3.897, 9.743, 7.446], [-1.947, 3.897, 7.447], [-1.947, 7.794, 7.447], [-5.844, 7.794, 7.447], [1.95, 3.897, 7.447], [1.95, 7.794, 7.447], [1.95, 11.691, 7.447], [-1.947, 11.691, 7.447], [5.847, 7.794, 7.447], [-3.897, 3.897, 9.417], [-3.897, 7.794, 9.417], [0.0, 0.0, 9.417], [0.0, 3.897, 9.417], [0.0, 7.794, 9.417], [0.0, 11.691, 9.417], [3.897, 3.897, 9.417], [3.897, 7.794, 9.417], [-1.949, 5.846, 9.417], [-1.949, 9.743, 9.417], [1.948, 1.948, 9.417], [1.948, 5.846, 9.417], [1.948, 9.743, 9.417], [-5.846, 5.846, 9.417], [5.846, 5.846, 9.417], [-1.949, 1.948, 9.417], [-1.927, 5.836, 11.321], [-1.929, 9.727, 11.326], [1.96, 1.93, 11.312], [1.966, 5.834, 11.321], [1.963, 9.727, 11.321], [-5.832, 5.837, 11.315], [5.871, 5.837, 11.311], [-1.925, 1.931, 11.306], [-3.91, 5.848, 11.388], [-3.912, 9.747, 11.391], [-0.01, 1.958, 11.335], [-0.01, 5.845, 11.35], [-0.01, 9.748, 11.354], [-0.011, 13.642, 11.343], [3.888, 5.848, 11.393], [3.891, 9.748, 11.397], [-1.963, 3.898, 11.395], [-1.961, 7.798, 11.352], [-5.857, 7.799, 11.347], [1.941, 3.901, 11.392], [1.941, 7.799, 11.349], [1.94, 11.697, 11.387], [-1.962, 11.699, 11.388], [5.83, 7.799, 11.34], [3.908, 11.678, 13.366], [-3.866, 7.774, 13.383], [0.02, 15.565, 13.414], [0.019, 3.886, 13.375], [0.019, 7.773, 13.376], [0.018, 11.656, 13.383], [-3.87, 11.661, 13.368], [3.909, 7.773, 13.373], [-1.928, 5.899, 13.328], [-1.936, 9.725, 13.328], [1.858, 1.912, 13.329], [1.887, 5.905, 13.328], [1.895, 9.717, 13.329], [1.876, 13.7, 13.326], [5.887, 5.924, 13.328], [5.909, 9.686, 13.332], [-1.897, 5.798, 15.179], [-1.888, 9.677, 15.19], [-5.781, 9.704, 15.153], [2.006, 5.785, 15.172], [1.992, 9.686, 15.18], [2.007, 13.575, 15.154], [-1.917, 13.57, 15.152], [5.857, 9.724, 15.15], [-3.938, 5.874, 15.199], [-3.942, 9.768, 15.197], [-0.044, 2.003, 15.394], [-0.037, 5.885, 15.326], [-0.032, 9.763, 15.306], [-0.042, 13.66, 15.35], [3.871, 5.876, 15.19], [3.877, 9.769, 15.186], [-1.983, 3.917, 15.186], [-1.974, 7.822, 15.308], [-5.878, 7.831, 15.332], [1.919, 3.924, 15.195], [1.903, 7.827, 15.331], [1.918, 11.724, 15.202], [-1.982, 11.73, 15.197], [5.797, 7.835, 15.371], [0.116, 23.244, 17.753], [2.586, 20.836, 18.258], [-2.445, 25.816, 18.243], [-2.466, 20.797, 18.243], [0.079, 18.161, 17.955], [-5.116, 23.264, 18.02], [2.557, 25.798, 18.253], [5.221, 23.279, 17.967], [0.093, 28.489, 18.003], [0.059, 25.826, 20.368], [2.586, 23.311, 20.382], [5.258, 20.654, 20.222], [-2.457, 23.301, 20.363], [0.062, 20.788, 20.366], [2.712, 18.121, 20.201], [-5.091, 20.652, 20.26], [-2.559, 18.124, 20.166], [0.073, 15.506, 20.157], [0.073, 23.294, 22.751], [2.671, 20.696, 22.751], [-2.525, 25.892, 22.751], [-2.525, 20.696, 22.751], [0.073, 18.098, 22.751], [-5.123, 23.294, 22.751], [2.671, 25.892, 22.751], [5.269, 23.294, 22.751], [0.073, 28.49, 22.751], [0.073, 25.892, 25.228], [2.671, 23.294, 25.228], [5.269, 20.696, 25.228], [-2.525, 23.294, 25.228], [0.073, 20.696, 25.228], [2.671, 18.098, 25.228], [-5.123, 20.696, 25.228], [-2.525, 18.098, 25.228], [0.073, 15.5, 25.228]]}, "run_times": ["search of a film's placings with PET-MAD (156 atoms): 103 s on 16 vCPUs (Intel Xeon).", "r²SCAN+rVV10 relaxation of a slab, 5 runs (36 to 156 atoms): 33 to 747 s each on 16 vCPUs (AMD EPYC).", "r²SCAN+rVV10 levels of a slab (156 atoms): 119 s on 16 vCPUs (AMD EPYC)."]}